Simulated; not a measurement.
{"formula": "K2Mg3O4", "space_group": "C2/c", "property": "relaxed structure and formation energy", "method": {"name": "r²SCAN", "program": "dft", "known_error": "On oxides and halides in our tests, it missed measured formation enthalpies by 0.07 eV per atom and volumes by 1% on average. Its competing phases and elements may have used any of our builds. Put on one zero, their energies agreed within 0.13 meV per atom in nine of ten, but about one magnetic run in fifty ended in another state."}, "notes": ["A learned potential took the relaxation's first steps, and DFT finished it. No distortion of lower symmetry was looked for, except any that an order of spins or orbitals brings, so the crystal may be unstable against one.", "The hull is built from a list of measured and predicted phases of these elements, in the same method. Most of those were relaxed by a learned potential and then loosely by DFT, which in a few left the potential's cell as it was.", "A label such as Mg1 counts that element's sites, in the structure's order.", "The formation energy is relative to bcc K, hcp Mg and O₂ molecules.", "Our list of phases has no other structure of this formula, so none was compared.", "The gap in r²SCAN is typically 20 to 30% too narrow, by our tests."], "values": {"formation_energy_eV_per_atom": -2.338, "energy_above_hull_meV_per_atom": 40, "cohesive_energy_eV_per_atom": 4.36, "band_gap_eV": 3.66, "gap_is_direct": false, "least_direct_gap_eV": 3.69, "density_g_per_cm3": 2.69, "volume_Å3_per_atom": 14.74, "magnetic_order": "none", "dimensions_of_bonding": 3, "is_polar": false, "nearest_neighbours_Å": {"Mg–O": 1.94, "K–O": 2.73}, "neighbours": {"K": "6 O at 2.73 to 3.02 Å", "Mg1": "4 O (2 at 2.00 and 2 at 2.02 Å) [MgO₄, with angles of 90, 108, 121 and 126°]", "Mg2": "4 O (1 at 1.94, 1 at 1.96 and 2 at 1.98 Å) [MgO₄ tetrahedron, angles 94 to 113°]", "O1": "3 Mg (1 at 1.96, 1 at 2.00 and 1 at 2.02 Å) and 3 K (1 at 2.82, 1 at 2.96 and 1 at 3.02 Å)", "O2": "3 Mg (1 at 1.94 and 2 at 1.98 Å) and 3 K (1 at 2.73, 1 at 2.76 and 1 at 2.97 Å)"}, "shortest_distances_of_other_pairs_Å": {"Mg–Mg": 2.7, "K–Mg": 3.21, "K–K": 3.22}, "lowest_mixture_of_other_formulas": [{"formula": "MgO", "space_group": "Fm-3m", "share_of_atoms": 0.593, "formation_energy_eV_per_atom": -2.973, "structure_is_from": "the Materials Project"}, {"formula": "K6MgO4", "space_group": "P6_3mc", "share_of_atoms": 0.407, "formation_energy_eV_per_atom": -1.512, "structure_is_from": "the Materials Project"}], "energy_above_that_mixture_meV_per_atom": 40}, "structure": {"cell": {"a": 14.974, "b": 6.401, "c": 5.675, "beta": 102.76}, "sites": [["K", "8f", 0.1165, 0.1188, 0.4915], ["Mg", "4e", 0, 0.5149, 0.25], ["Mg", "8f", 0.1943, 0.3781, 0.0914], ["O", "8f", 0.0621, 0.3307, 0.0465], ["O", "8f", 0.2368, 0.3772, 0.785]], "relaxed_in": "r²SCAN", "before_relaxation": {"source": "a guess, made by putting other elements into another crystal's structure, and relaxing or resizing it with learned potentials", "space_group": "C2/c", "cell": {"a": 15.015, "b": 6.401, "c": 5.695, "beta": 102.66}, "sites": [["K", "8f", 0.1172, 0.1221, 0.4942], ["Mg", "4e", 0, 0.5163, 0.25], ["Mg", "8f", 0.1946, 0.3778, 0.0924], ["O", "8f", 0.0625, 0.3324, 0.0475], ["O", "8f", 0.2375, 0.3788, 0.7879]]}}, "notes_on_the_results": {"notes": ["Through its 4 O, Mg1 shares edges with 2 Mg, and corners with 4 Mg (Mg–O–Mg 108 to 115°). Through its 4 O, Mg2 shares an edge with 1 Mg, and corners with 6 Mg (Mg–O–Mg 108 to 162°). That count leaves out K.", "The relaxed crystal is itself among the listed phases, one built by analogy with a form of K₂Zn₃O₄.", "No moments survive from a start with parallel spins.", "The band gap is indirect, from a point near k = (0.89, 0, −0.17) to Γ. The least direct gap lies at Γ. Here k is in the reciprocal axes of the conventional cell."]}, "run_times": {"relaxation_and_ground_state": ["The learned potential PET-MAD, first guess at the structure, which DFT may not use (18 atoms): 13 s on 4 vCPUs (AMD EPYC).", "r²SCAN single point (18 atoms, 48 k-points, spin-polarised): 21 s on 4 vCPUs (Intel Xeon).", "r²SCAN single point (18 atoms, 160 k-points): 17 s on 16 vCPUs (Intel Xeon).", "r²SCAN relaxation (18 atoms, 48 k-points, 5 steps): 9 s on 16 vCPUs (Intel Xeon).", "r²SCAN single point with band energies (18 atoms, 48 k-points, bands at 94 k-points): 11 s on 16 vCPUs (Intel Xeon).", "r²SCAN single point with band energies (18 atoms, 48 k-points, bands at 15 k-points): 26 s on 4 vCPUs (Intel Xeon).", "Together these used 14 vCPU-minutes."]}}